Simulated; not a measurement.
{"formula": "TaAgAu", "space_group": "P4/nmm", "property": "plasma frequency and Fermi velocity", "method": {"name": "r²SCAN", "program": "The DFT code and BoltzTraP2 26.3.1", "known_error": "In our tests on 28 metals, its plasma frequencies missed the measured ones by 13% in the median and were mostly too high, most of all in the magnets Fe and FeSn, at 1.7 and 2.6 times the measured."}, "notes": ["BoltzTraP2 interpolated the bands from 200 irreducible k-points. The sums over the Fermi surface are at 300 K, without spin–orbit coupling. The plasma frequency is Drude's, unscreened. All electrons are taken to have one mean free path λ, which isn't calculated. Correlations that make electrons heavier are left out."], "structure": {"origin_choice": 2, "cell": {"a": 2.862, "c": 12.776}, "sites": [["Ta", "2c", 0.25, 0.25, 0.0869], ["Ag", "2c", 0.25, 0.25, 0.4179], ["Au", "2c", 0.25, 0.25, 0.7503]], "relaxed_in": "r²SCAN", "starting_structure": "a calculated one from the Alexandria database"}, "values": {"plasma_frequency_eV": 5.43, "rms_fermi_velocity_1e5_m_per_s": 7.54, "resistivity_times_mean_free_path_1e-16_ohm_m2": 13.3, "lowest_plasma_frequency_eV": 3.88, "highest_plasma_frequency_eV": 6.06, "resistivity_times_mean_free_path_along_best_axis_1e-16_ohm_m2": 10.6, "resistivity_times_mean_free_path_along_worst_axis_1e-16_ohm_m2": 27.4}, "ground_state": {"method": "r²SCAN", "program": "dft", "energy_above_hull_meV_per_atom": 26, "magnetic_order": "none"}, "notes_on_the_results": {"notes": ["The plasma frequency is 6.06 eV in the ab plane and 3.88 along c, with a root mean square of 5.43. On their own k-mesh, these sums have 0.35 states per eV and atom at the Fermi level.", "The resistivity times λ is 10.6 × 10⁻¹⁶ Ω m² in the ab plane and 27.4 along c, with a harmonic mean of 13.3."]}, "run_times": {"this_property": ["r²SCAN single point with band energies, 3 runs (6 atoms, 392 k-points): from 14 s (bands at 84 k-points) to 27 s (bands at 320 k-points) on 4 vCPUs (AMD EPYC), summing to 57 s.", "BoltzTraP2, band interpolation and Boltzmann transport, 2 runs (6 atoms, 6 bands): 13 s (84 irreducible k-points) and 14 s (200 irreducible k-points) on 4 vCPUs (Intel Xeon).", "Together these used 5.6 vCPU-minutes."]}}